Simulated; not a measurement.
{"step": "SiF* + H* → HF* + Si*", "face": "Ir(211)", "about": "Part of a network of reactions for the thermal atomic layer deposition of Ir on itself. The slab was cut from the crystal at rev-vdW-DF2's lattice (a = 3.859 Å), and is 8.5 Å thick, with its lowest 50% of atoms held. It has (111) terraces three atoms wide, between (100) steps. In rev-vdW-DF2's tests of this slab with Cl, CO and an adatom, a finer k-mesh than the energies' moved an energy of adsorption by up to 0.008 eV (0.4%), a wider cell (where the site was the same) by 0.009 eV (0.5%), and more held layers by 0.02 eV (1.2%), where the percentages are of those energies' mean size.", "method": "Plane-wave PAW DFT in our DFT code. rev-vdW-DF2 made the structures and vibrations, from starts that learned potentials proposed, and r²SCAN+rVV10, optB88-vdW and RPBE are single points on those structures. optB88-vdW is close kin to rev-vdW-DF2, so their agreement shows little, and RPBE has no dispersion, so it binds large fragments too weakly. A star marks what is adsorbed. Each fragment is alone in its cell on a clean face, where a film that grows is crowded and rough. Energies are electronic, with no zero-point energy unless they say so. The slab is Ir72, with its lowest 36 atoms held, in a cell of 1.09 nm² by 27.5 Å, with a dipole correction. Its k-mesh is 2×2 shifted for structures and 3×3 shifted for energies, which are extrapolated from a Gaussian smearing of 0.2 eV. Each energy had a search for lower electronic states. rev-vdW-DF2's also tested for a magnet, and the other methods have spin only where it found one. Wavenumbers are with the slab held still, so by the reduced mass the stretch of a bond to one of its atoms is too low, by up to about half where that atom is much the lighter. Reactants and products are each at their lowest found, and apart, from runs that aren't among those timed here. Atoms count as bonded within 1.22 times the sum of their covalent radii plus 0.1 Å, and hollows of different stacking aren't told apart.", "search": "The learned potential PET-MAD began 18 scans and 40 guesses with the bonds half made, and refined the lowest, which it also tried at 24 other places. Another learned potential climbed from 32 copies of the lowest tops. DFT tried 3 of the lowest paths, and a lower one may exist. Moves between sites and conformers are taken to be faster than the step. One calculator jumped between all these structures, which is the likely cause of any warning on its trajectory's energy.", "known_errors": ["Against 15 barriers of small molecules on Ru, Rh, Ir and NiAl, derived from measurements (three are those of functionals that match molecular beams, one of them RPBE), the mean absolute error was 0.41 eV (46% of the mean size) in rev-vdW-DF2, 0.50 (55%) in r²SCAN+rVV10, 0.35 (39%) in optB88-vdW and 0.16 (18%) in RPBE. On average rev-vdW-DF2 put the 7 from the gas 0.56 eV (77%) too low, the 5 splittings on the surface 0.29 eV (31%) too low and the 3 recombinations 0.28 eV (22%) too high. In rev-vdW-DF2, 29 differences between them of over 0.2 eV (0.87 on average) were 58% off, and 86% had the right sign. So rev-vdW-DF2 missed our pass mark (0.2 eV and 25%, with differences under 50% off and 85% right in sign). RPBE met it. Trends between faces are barely tested. No measured case had a halogen, a precursor or a large ligand, or was on Mo or a silicide.", "A random 162 steps were searched again on PET-MAD alone, about three times as hard and from another seed. In rev-vdW-DF2 its top was over 0.1 eV lower (about 14% of a typical barrier) in 24, and that much higher in 11. Only 10 of the lower ones were converged saddles that lead to the products, and those were at most 0.5 eV lower.", "As a test of the program alone, VASP made r²SCAN+rVV10 single points on the same structures for 1099 steps of smaller fragments without spin. Its barriers differed from our DFT code's by a mean 0.004 eV (0.6% of their mean size), and by at most 0.03."], "outcome": "The top is a saddle that was converged on DFT's forces, with a negative curvature along its mode. DFT relaxations from its two sides gave the structures before and after it. Those could stop at 0.05 eV/Å, so either may be a shelf and no true minimum.", "top_above_the_reactants_eV": {"rev-vdW-DF2": 2.15, "r²SCAN+rVV10": 2.47, "optB88-vdW": 2.18, "RPBE": 2.1, "range": "0.37 eV, 17% of their mean size (0.32 eV without RPBE)"}, "reaction_energy_eV": {"rev-vdW-DF2": 2.07, "r²SCAN+rVV10": 2.34, "optB88-vdW": 2.06, "RPBE": 2.01, "range": "0.33 eV, 16% of their mean size (0.28 eV without RPBE)", "signs": "agree"}, "rates": {"about": "By transition-state theory, at kT/h over the highest in free energy of the top and the two sides, with no tunnelling, diffusion or count of equivalent paths. Where two fragments meet, a constant is per site, and is to be multiplied by both coverages. The adsorbate's atoms vibrate harmonically on a rigid slab, with imaginary modes and those under 50 cm⁻¹ raised to that, which understates the entropy of what is loosely bound.", "°C": [200, 300, 400], "forward": {"rev-vdW-DF2_zero_point_change_to_the_top_eV": 0.03, "rev-vdW-DF2_prefactor_over_the_top_at_300_°C_per_s": "2.7e+13", "log10_rate_constant_per_s": {"rev-vdW-DF2": [-9.9, -5.8, -2.9], "r²SCAN+rVV10": [-13.3, -8.5, -5.2], "optB88-vdW": [-10.2, -6.0, -3.0], "RPBE": [-9.4, -5.3, -2.5], "range": [3.9, 3.2, 2.7], "range_without_RPBE": [3.4, 2.7, 2.3]}}, "backward": {"rev-vdW-DF2_zero_point_change_to_the_top_eV": 0.0, "rev-vdW-DF2_prefactor_over_the_top_at_300_°C_per_s": "8.7e+11", "log10_rate_constant_per_s": {"rev-vdW-DF2": [11.1, 11.2, 11.3], "r²SCAN+rVV10": [10.6, 10.8, 10.9], "optB88-vdW": [10.8, 11.0, 11.1], "RPBE": [11.0, 11.1, 11.2], "range": [0.5, 0.4, 0.4], "range_without_RPBE": [0.5, 0.4, 0.4]}}}, "in_rev-vdW-DF2": {"apart": {"SiF*": "Si to 4 Ir", "H*": "H to 2 Ir", "HF*": "no bond to the slab", "Si*": "Si to 5 Ir"}, "along_the_path": {"before": {"eV_against_the_top_on_the_structures_mesh": -1.67, "parting_F1–Si2_Å": 1.6, "forming_F1–H3_Å": 2.4, "bonded": "Si to 5 Ir; H to 1 Ir"}, "top": {"eV_against_the_top_on_the_structures_mesh": 0.0, "parting_F1–Si2_Å": 2.37, "forming_F1–H3_Å": 0.97, "bonded": "Si to 5 Ir"}, "after": {"eV_against_the_top_on_the_structures_mesh": -0.03, "parting_F1–Si2_Å": 3.43, "forming_F1–H3_Å": 0.95, "bonded": "Si to 5 Ir"}}, "at_the_top": {"bonds_to_the_slab_Å": {"Si2–Ir(s)": [2.4, 2.4, 2.41, 2.41, 2.9]}, "own_bonds_Å": {"F1–H3": 0.97}, "bader_charge_e": 0.98, "bader_charges_e": {"F1": -0.73, "Si2": 1.05, "H3": 0.65}, "work_function_eV": {"clean": 5.53, "with_it": 5.56}, "d_band_centre_of_the_bonded_atoms_when_clean_eV": -2.1, "largest_move_of_a_slab_atom_Å": 0.07, "wavenumbers_cm-1": "45i 30 115 250 279 321 399 596 3116", "structure_Å": "F1 0.00 0.00 2.35; Si2 -0.96 -1.18 0.54; H3 0.48 0.59 1.75; Ir(s) 0.42 -1.73 -1.36; Ir(s) -1.77 0.06 -1.36; Ir(s) 0.72 0.87 -0.65; Ir(s) -3.24 -1.77 0.04; Ir(s) -1.08 -3.54 0.04"}}, "run_times": ["a search for a fragment's poses with the learned potential PET-MAD (74 atoms): 88 s on 16 vCPUs (AMD EPYC).", "a search for a step's saddles with the learned potential PET-MAD (75 atoms): 1,862 s on 16 vCPUs (AMD EPYC).", "rev-vdW-DF2 search for a saddle and its ends in our DFT code, with the learned potential PET-MAD choosing the steps, 2 runs (75 atoms): 1,139 to 1,427 s each on 16 vCPUs (Intel Xeon).", "rev-vdW-DF2 relaxation of a slab in our DFT code (72 atoms): 37 s on 16 vCPUs (AMD EPYC).", "rev-vdW-DF2 single point on a slab in our DFT code, with a search for lower electronic states, 3 runs (72 to 75 atoms): 43 to 769 s each on 16 vCPUs (AMD EPYC, Intel Xeon).", "r²SCAN+rVV10 single point on a slab in our DFT code, with a search for lower electronic states, 2 runs (72 to 75 atoms): 176 to 302 s each on 16 vCPUs (AMD EPYC).", "optB88-vdW single point on a slab in our DFT code, with a search for lower electronic states, 2 runs (72 to 75 atoms): 76 to 107 s each on 16 vCPUs (AMD EPYC, Intel Xeon).", "RPBE single point on a slab in our DFT code, with a search for lower electronic states, 2 runs (72 to 75 atoms): 44 to 53 s each on 16 vCPUs (AMD EPYC).", "searches for saddles and their ends with a learned potential, and not DFT (75 atoms): 40 s on one shared H100.", "rev-vdW-DF2 force constants of an adsorbate by finite differences in our DFT code (75 atoms): 792 s on 16 vCPUs (Intel Xeon)."]}